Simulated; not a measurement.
{"formula": "MnAsO2", "space_group": "P-1", "property": "magnetic ground state among collinear orders", "method": {"name": "r²SCAN+U (U = 1.7 eV on Mn)", "program": "dft", "known_error": "On oxides and halides with a U in our tests, it told rightly whether a magnet has a net moment or is an antiferromagnet in 158 of 184, missed measured ordered moments by 0.3 μB on average, and gave an order to 10 of 11 that really have none. Its competing phases and elements may have used any of our builds. Put on one zero, their energies agreed within 0.13 meV per atom in nine of ten, but about one magnetic run in fifty ended in another state."}, "notes": ["The moments are spins alone, and a site's is that within a sphere whose radius is about 0.4 of its atom's shortest bond.", "The crystal's structure is within 0.1 Å of space group C2/m.", "With a U, an order of the d orbitals can distort a crystal far more than it really does."], "caution": "Some of these results are doubtful; see the notes after them.", "values": {"magnetic_order": "antiferromagnetic", "kind_of_order_is_decided_in_this_method": false, "net_moment_μB_per_formula_unit": 0.0, "site_moments_μB": {"Mn": [3.46, -3.46], "O": [0.04, -0.04]}, "list_of_orders": [{"order": "spins opposed in all of the Mn–Mn pairs at 2.89 Å, all at 3.10 Å, none at 3.12 Å and none at 6.44 Å", "energy_meV_per_magnetic_atom": -16.8}, {"order": "the ground state's order (spins opposed in all of the Mn–Mn pairs at 2.89 Å, none at 3.10 Å, all at 3.12 Å and none at 6.44 Å)", "energy_meV_per_magnetic_atom": -14.5}, {"order": "spins opposed in all of the Mn–Mn pairs at 2.89 Å, all at 3.10 Å, none at 3.12 Å and all at 6.44 Å", "energy_meV_per_magnetic_atom": -11.3}, {"order": "parallel spins", "energy_meV_per_magnetic_atom": 0}]}, "structure": {"cell": {"a": 2.889, "b": 3.105, "c": 6.445, "alpha": 101.68, "beta": 90.22, "gamma": 117.28}, "sites": [["Mn", "1a", 0, 0, 0], ["As", "1f", 0.5, 0, 0.5], ["O", "2i", 0.4045, 0.8104, 0.1693]], "relaxed_in": "r²SCAN+U (U = 1.7 eV on Mn)", "starting_structure": "a calculated one from the Alexandria database"}, "ground_state": {"method": "r²SCAN+U", "program": "dft", "energy_above_hull_meV_per_atom": 245}, "notes_on_the_results": {"notes": ["By their coarse meshes of k-points, the list's energies can be several meV off.", "The crystal's relaxation began in space group R-3m with 4 atoms in the primitive cell, and didn't keep that symmetry.", "Spins are opposed in all of the Mn–Mn pairs at 2.89 Å and in all at 3.10 Å. The spins form alternating (1 −1 0) layers, 2.5 Å apart.", "This is the lowest state found from 18 collinear starts. The list's distances and energies, per Mn, are from rougher runs with fewer k-points, on one structure close to the final one. With the two compared states relaxed and with the full k-points, this state lies 9.9 meV per Mn below parallel spins. The order that is lowest in the list ends 0.5 meV per Mn above this one. The list leaves out further states, from +13.0 up.", "The starting structure's symmetry leaves electrons in a partly filled degenerate level, so strains that split it were tried too, and led to this state. Parallel spins weren't found with the same distortion, so the small difference between the two may hold more than a coupling of the spins.", "The electrons with a U may settle in several states, and this is the lowest that a search found in this cell. The orbitals with a U have less symmetry than the starting structure, and the atoms were free to follow.", "The crystal comes out as a metal with its U, which suits insulators: a U favours moments, and an order of charges or orbitals that would open a gap can be missed."]}}